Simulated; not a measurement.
{"formula": "La2Pt", "space_group": "C2/m", "property": "electric field gradients and quadrupole couplings", "method": {"name": "r²SCAN", "program": "dft", "known_error": "These runs use the DFT code's usual PAW data, as the ground state did."}, "notes": ["The gradients are for atoms at rest. Vzz is the tensor's principal value of largest size. A coupling is the size of eQVzz/h, for the isotope's tabulated quadrupole moment Q (Stone, IAEA, INDC(NDS)-0833, 2021). A site's number counts its element's sites in the structure's order.", "Spin–orbit coupling is left out, which can move the gradients at and beside Pt. In our tests it moved some heavy elements' by next to nothing, and Bi's in Bi₂Se₃ by over half.", "We haven't compared a gradient at Pt with measurement, so the known error doesn't cover it.", "The gradients are those of the magnetic state, whose order, uneven filling of the orbitals or slight distortion can give a site a gradient or an asymmetry that the structure's symmetry forbids. Where it makes a site's atoms differ, the largest is given. An NQR line leaves out the hyperfine field of that order, which would split it.", "The remaining notes are on the crystal's structure and ground state.", "r²SCAN can give a metal moments that are too large, or that the real one lacks, and can choose the wrong order."], "caution": "Some of these results are doubtful; see the notes after them.", "structure": {"cell": {"a": 13.177, "b": 3.998, "c": 8.711, "beta": 126.26}, "sites": [["La", "4i", 0.0862, 0, 0.3934], ["La", "4i", 0.3321, 0, 0.9233], ["Pt", "4i", 0.3689, 0, 0.3015]], "relaxed_in": "r²SCAN", "starting_structure": "a calculated one from the Alexandria database"}, "values": {"sites": {"La1": {"Vzz_1e21_V_per_m2": -5.17, "asymmetry": 0.62, "isotope": "139La", "quadrupole_coupling_size_MHz": 25.7, "highest_NQR_line_MHz": 5.29}, "La2": {"Vzz_1e21_V_per_m2": 2.26, "asymmetry": 0.22, "isotope": "139La", "quadrupole_coupling_size_MHz": 11.3, "highest_NQR_line_MHz": 2.4}, "Pt": {"Vzz_1e21_V_per_m2": -15.1, "asymmetry": 0.74, "Vzz_axis": "at 51° to its shortest bond (to La)"}}}, "ground_state": {"method": "r²SCAN", "program": "dft", "energy_above_hull_meV_per_atom": 42, "magnetic_order": "ferromagnetic", "kind_of_order_is_decided_in_this_method": false}, "notes_on_the_results": {"notes": ["By Löwdin's projections in the DFT code, Pt's d orbitals hold 8.94 electrons, and dxy + dx²−y² − (dxz + dyz)/2 − dz² is 0.00, with z along the axis of Vzz. These counts move charge from anions to cations, so they compare only between sites with like neighbours, and to about 0.03 electron. A positive imbalance makes Vzz more positive, but uneven p orbitals, which aren't counted, often outweigh it.", "The gradient at Pt is what is left of large parts that cancel.", "At La1 and La2, a coarser mesh of k-points may change the gradient by up to a quarter, or by 0.04 × 10²¹ V/m² where it is small.", "The remaining notes are on the crystal's structure and ground state.", "Another structure of this formula, one built by analogy with a form of Gd₂Pt, in space group Pnma, lies 26 meV per atom below the crystal."]}, "run_times": {"this_property": ["r²SCAN single point with electric field gradients (6 atoms, 2,400 k-points, spin-polarised): 4.9 min on 16 vCPUs (Intel Xeon).", "r²SCAN single point with electric field gradients on a coarser k-mesh as a check (6 atoms, 1,080 k-points, spin-polarised): 3.3 min on 16 vCPUs (Intel Xeon).", "r²SCAN single point (6 atoms, 540 k-points, spin-polarised): 80 s on 16 vCPUs (Intel Xeon).", "Together these used 2.5 vCPU-hours."]}}